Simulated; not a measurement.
{"formula": "La2IrCu", "space_group": "P2_1/m", "property": "plasma frequency and Fermi velocity", "method": {"name": "r²SCAN", "program": "The DFT code and BoltzTraP2 26.3.1", "known_error": "In our tests on 28 metals, its plasma frequencies missed the measured ones by 13% in the median and were mostly too high, most of all in the magnets Fe and FeSn, at 1.7 and 2.6 times the measured."}, "notes": ["BoltzTraP2 interpolated the bands from 5945 irreducible k-points. The sums over the Fermi surface are at 300 K, without spin–orbit coupling. The plasma frequency is Drude's, unscreened. All electrons are taken to have one mean free path λ, which isn't calculated. Correlations that make electrons heavier are left out."], "structure": {"cell": {"a": 5.915, "b": 4.419, "c": 7.993, "beta": 110.52}, "sites": [["La", "2e", 0.2224, 0.25, 0.4394], ["La", "2e", 0.2332, 0.25, 0.9256], ["Ir", "2e", 0.6587, 0.25, 0.286], ["Cu", "2e", 0.6485, 0.25, 0.7869]], "relaxed_in": "r²SCAN", "starting_structure": "a calculated one from the Open Quantum Materials Database"}, "values": {"plasma_frequency_eV": 3.88, "rms_fermi_velocity_1e5_m_per_s": 4.37, "resistivity_times_mean_free_path_1e-16_ohm_m2": 15.5, "lowest_plasma_frequency_eV": 3.31, "highest_plasma_frequency_eV": 4.43, "resistivity_times_mean_free_path_along_best_axis_1e-16_ohm_m2": 12.1, "resistivity_times_mean_free_path_along_worst_axis_1e-16_ohm_m2": 20.2}, "ground_state": {"method": "r²SCAN", "program": "dft", "energy_above_hull_meV_per_atom": 1, "magnetic_order": "none"}, "notes_on_the_results": {"notes": ["The plasma frequency is 4.43 eV along b, 3.82 at 12° from c and 3.31 at 12° from the normal to the bc plane, with a root mean square of 3.88. On their own k-mesh, these sums have 0.74 states per eV and atom at the Fermi level.", "The resistivity times λ is 12.1 × 10⁻¹⁶ Ω m² along b, 16.0 at 17° from c and 20.2 at 17° from the normal to the bc plane, with a harmonic mean of 15.5."]}, "run_times": {"this_property": ["r²SCAN single point with band energies, 14 runs (8 atoms, 240 k-points): from 13 s (bands at 117 k-points) to 35 s (bands at 1,189 k-points) on 16 vCPUs (AMD EPYC), summing to 6.6 min.", "BoltzTraP2, band interpolation and Boltzmann transport, 4 runs (8 atoms, 5 bands): from 5 s (117 irreducible k-points) to 20 s (2,134 irreducible k-points) on 4 vCPUs (Intel Xeon), summing to 36 s.", "BoltzTraP2, band interpolation and Boltzmann transport (8 atoms, 5 bands, 5,945 irreducible k-points): 3.7 min on 32 vCPUs (Intel Xeon).", "Together these used 3.8 vCPU-hours."]}}